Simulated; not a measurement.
{"formula": "Na2ScTiS4", "space_group": "P2/m", "property": "Bader charges", "method": {"name": "r²SCAN, with Bader's analysis of the density", "program": "our DFT code", "known_error": "In our tests on over 100 crystals, our DFT code's and VASP's mean charges of an element differed by 0.01 e in the median, and by about 0.3 e at most, in perchlorates, where our DFT code's match a calculation with all the electrons."}, "notes": ["A Bader charge is not an oxidation state: in a salt it's usually smaller, and in an alloy it also counts how the atoms share the space.", "Our own script averages the atoms' charges, and gives any maximum of the density on a bond between two like atoms of a non-metal or metalloid to those atoms.", "The remaining notes are on the crystal's structure and ground state.", "r²SCAN can choose the wrong magnetic order, or give one to a crystal that really has none."], "caution": "The crystal's structure or ground state is in some doubt; see the notes after the results.", "structure": {"cell": {"a": 6.4, "b": 3.691, "c": 6.896, "beta": 107.91}, "sites": [["Na", "1a", 0, 0, 0], ["Na", "1e", 0.5, 0.5, 0], ["Sc", "1f", 0, 0.5, 0.5], ["Ti", "1g", 0.5, 0, 0.5], ["S", "2m", 0.2454, 0, 0.7163], ["S", "2n", 0.268, 0.5, 0.2876]], "relaxed_in": "r²SCAN", "starting_structure": "a calculated one from the Alexandria database"}, "values": {"mean_charges_e": {"Na": 0.86, "Sc": 1.87, "Ti": 1.75, "S": -1.34}, "mean_basin_volumes_Å3": {"Na": 8.9, "Sc": 9.9, "Ti": 10.1, "S": 29.3}}, "ground_state": {"method": "r²SCAN", "program": "our DFT code", "energy_above_hull_meV_per_atom": 17, "magnetic_order": "antiferromagnetic"}, "notes_on_the_results": {"notes": ["The remaining notes are on the crystal's structure and ground state.", "Calculated moments can open a gap as narrow as this crystal's in one that is really a metal, as r²SCAN's do in TaSe₂, though a real gap may also be wider."]}, "run_times": {"this_property": ["Our DFT code, r²SCAN single point with Bader charges (16 atoms, 120 k-points, spin-polarised): 44 s on 16 vCPUs (Intel Xeon)."]}}